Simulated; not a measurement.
{"series": "CH3NHCH2* → CH3NHCH* + H*, on the clean faces of conductors", "what_changes": "the face", "about": "These values are gathered from the members' own records, and the series may have further members that aren't given here. A pair of members is compared in the methods that have both. The methods disagree on it if two put it in opposite orders, each by more than any stated margin, and it's otherwise too close to tell if one is within that margin. Signs are counted likewise. A percentage is null where the mean size is within the margin. Agreement between methods doesn't show that they're right.", "quantities": [{"quantity": "the reaction's energy, in eV", "methods_and_checks": ["Plane-wave PAW DFT. rev-vdW-DF2 made the structures and vibrations, from starts that learned potentials proposed, and r²SCAN+rVV10, optB88-vdW and RPBE are single points on those structures. optB88-vdW is close kin to rev-vdW-DF2, so their agreement shows little, and RPBE has no dispersion, so it binds large fragments too weakly. A star marks what is adsorbed. Each fragment is alone in its cell on a clean face, where a film that grows is crowded and rough. Energies are electronic, with no zero-point energy unless they say so. Against 9 binding energies of H, O and small molecules on Ru, Rh and Ir, derived from measurements, the mean absolute error was 0.33 eV (29% of the mean size) in rev-vdW-DF2, 0.49 (43%) in r²SCAN+rVV10, 0.33 (29%) in optB88-vdW and 0.29 (25%) in RPBE. In rev-vdW-DF2, all of them were too strong. RPBE's error is mostly that of NH₃ and two alkanes, which it binds too weakly or not at all. In rev-vdW-DF2, 7 differences between them of over 0.2 eV (0.61 on average) were 25% off, and 100% had the right sign. So rev-vdW-DF2 missed our pass mark (0.2 eV and 25%, with differences under 50% off and 85% right in sign). Trends between faces are barely tested. No measured case had a halogen, a precursor or a large ligand, or was on Mo or a compound."], "members": [{"member": "Co(0001)", "rev-vdW-DF2": -0.09, "r²SCAN+rVV10": -0.06, "optB88-vdW": -0.03, "RPBE": -0.01}, {"member": "CoAl(110)", "rev-vdW-DF2": -0.35, "r²SCAN+rVV10": -0.48, "optB88-vdW": -0.28, "RPBE": -0.29}, {"member": "CoSi₂(110)", "rev-vdW-DF2": 0.35, "r²SCAN+rVV10": 0.23, "optB88-vdW": 0.44, "RPBE": 0.34}, {"member": "CoSi₂(111)", "rev-vdW-DF2": 0.11, "r²SCAN+rVV10": 0.1, "optB88-vdW": 0.13, "RPBE": 0.15}, {"member": "Cu(111)", "rev-vdW-DF2": 0.45, "r²SCAN+rVV10": 0.43, "optB88-vdW": 0.51, "RPBE": 0.33}, {"member": "Ir(111)", "rev-vdW-DF2": -0.18, "r²SCAN+rVV10": -0.25, "optB88-vdW": -0.09, "RPBE": -0.09}, {"member": "MnP-type RhSi(011)", "rev-vdW-DF2": 0.34, "r²SCAN+rVV10": 0.36, "optB88-vdW": 0.29, "RPBE": 0.19}, {"member": "Mo(110)", "rev-vdW-DF2": -0.38, "r²SCAN+rVV10": -0.43, "optB88-vdW": -0.33, "RPBE": -0.33}, {"member": "Ni(111)", "rev-vdW-DF2": -0.05, "r²SCAN+rVV10": 0.0, "optB88-vdW": -0.01, "RPBE": 0.01}, {"member": "Rh(111)", "rev-vdW-DF2": -0.15, "r²SCAN+rVV10": -0.22, "optB88-vdW": -0.04, "RPBE": -0.02}, {"member": "Ru(0001)", "rev-vdW-DF2": -0.23, "r²SCAN+rVV10": -0.25, "optB88-vdW": -0.19, "RPBE": -0.18}, {"member": "Ru(10-11)", "rev-vdW-DF2": -0.35, "r²SCAN+rVV10": -0.38, "optB88-vdW": -0.3, "RPBE": -0.31}, {"member": "W(110)", "rev-vdW-DF2": -0.44, "r²SCAN+rVV10": -0.56, "optB88-vdW": -0.37, "RPBE": -0.42}, {"member": "δ-Ni₂Si(100)", "rev-vdW-DF2": 0.32, "r²SCAN+rVV10": 0.31, "optB88-vdW": 0.4, "RPBE": 0.36}], "agreement": {"margin": 0.05, "all methods but RPBE": {"on_each_member's_sign": {"agree": 11, "disagree": 0, "too_close_to_tell": 3}, "on_each_pair's_order": {"agree": 78, "disagree": 1, "too_close_to_tell": 12}}, "all methods": {"on_each_member's_sign": {"agree": 11, "disagree": 0, "too_close_to_tell": 3}, "on_each_pair's_order": {"agree": 75, "disagree": 1, "too_close_to_tell": 15}}, "r²SCAN+rVV10 against rev-vdW-DF2": {"on_each_member's_sign": {"agree": 13, "disagree": 0, "too_close_to_tell": 1}, "on_each_pair's_order": {"agree": 81, "disagree": 0, "too_close_to_tell": 10}, "mean_difference": -0.0393, "mean_absolute_difference_as_percent_of_the_mean_size": 19.8, "mean_absolute_difference_in_changes_between_members_as_percent_of_their_mean_size": 18.6}, "optB88-vdW against rev-vdW-DF2": {"on_each_member's_sign": {"agree": 11, "disagree": 0, "too_close_to_tell": 3}, "on_each_pair's_order": {"agree": 79, "disagree": 0, "too_close_to_tell": 12}, "mean_difference": 0.0557, "mean_absolute_difference_as_percent_of_the_mean_size": 23.2, "mean_absolute_difference_in_changes_between_members_as_percent_of_their_mean_size": 11.5}, "RPBE against rev-vdW-DF2": {"on_each_member's_sign": {"agree": 11, "disagree": 0, "too_close_to_tell": 3}, "on_each_pair's_order": {"agree": 77, "disagree": 0, "too_close_to_tell": 14}, "mean_difference": 0.0271, "mean_absolute_difference_as_percent_of_the_mean_size": 24.8, "mean_absolute_difference_in_changes_between_members_as_percent_of_their_mean_size": 22.0}}}, {"quantity": "the barrier, as the rise from the reactants to the highest of them, the top and the products, in eV", "methods_and_checks": ["Plane-wave PAW DFT. rev-vdW-DF2 made the structures and vibrations, from starts that learned potentials proposed, and r²SCAN+rVV10, optB88-vdW and RPBE are single points on those structures. optB88-vdW is close kin to rev-vdW-DF2, so their agreement shows little, and RPBE has no dispersion, so it binds large fragments too weakly. A star marks what is adsorbed. Each fragment is alone in its cell on a clean face, where a film that grows is crowded and rough. Energies are electronic, with no zero-point energy unless they say so. Against 15 barriers of small molecules on Ru, Rh, Ir and NiAl, derived from measurements (three are those of functionals that match molecular beams, one of them RPBE), the mean absolute error was 0.41 eV (46% of the mean size) in rev-vdW-DF2, 0.50 (55%) in r²SCAN+rVV10, 0.35 (39%) in optB88-vdW and 0.16 (18%) in RPBE. On average rev-vdW-DF2 put the 7 from the gas 0.56 eV (77%) too low, the 5 splittings on the surface 0.29 eV (31%) too low and the 3 recombinations 0.28 eV (22%) too high. In rev-vdW-DF2, 29 differences between them of over 0.2 eV (0.87 on average) were 58% off, and 86% had the right sign. So rev-vdW-DF2 missed our pass mark (0.2 eV and 25%, with differences under 50% off and 85% right in sign). RPBE met it. Trends between faces are barely tested. No measured case had a halogen, a precursor or a large ligand, or was on Mo or a silicide."], "members": [{"member": "Co(0001)", "rev-vdW-DF2": 0.48, "r²SCAN+rVV10": 0.61, "optB88-vdW": 0.56, "RPBE": 0.58}, {"member": "CoAl(110)", "rev-vdW-DF2": 0.23, "r²SCAN+rVV10": 0.26, "optB88-vdW": 0.27, "RPBE": 0.27}, {"member": "CoSi₂(110)", "rev-vdW-DF2": 1.15, "r²SCAN+rVV10": 1.12, "optB88-vdW": 1.27, "RPBE": 1.23}, {"member": "CoSi₂(111)", "rev-vdW-DF2": 0.57, "r²SCAN+rVV10": 0.59, "optB88-vdW": 0.58, "RPBE": 0.47}, {"member": "Cu(111)", "rev-vdW-DF2": 1.02, "r²SCAN+rVV10": 1.06, "optB88-vdW": 1.09, "RPBE": 0.89}, {"member": "Ir(111)", "rev-vdW-DF2": 0.46, "r²SCAN+rVV10": 0.39, "optB88-vdW": 0.58, "RPBE": 0.56}, {"member": "MnP-type RhSi(011)", "rev-vdW-DF2": 0.75, "r²SCAN+rVV10": 0.82, "optB88-vdW": 0.77, "RPBE": 0.67}, {"member": "Mo(110)", "rev-vdW-DF2": 0.53, "r²SCAN+rVV10": 0.56, "optB88-vdW": 0.6, "RPBE": 0.58}, {"member": "Ni(111)", "rev-vdW-DF2": 0.55, "r²SCAN+rVV10": 0.6, "optB88-vdW": 0.6, "RPBE": 0.62}, {"member": "Rh(111)", "rev-vdW-DF2": 0.44, "r²SCAN+rVV10": 0.4, "optB88-vdW": 0.56, "RPBE": 0.57}, {"member": "Ru(0001)", "rev-vdW-DF2": 0.34, "r²SCAN+rVV10": 0.35, "optB88-vdW": 0.38, "RPBE": 0.38}, {"member": "Ru(10-11)", "rev-vdW-DF2": 0.35, "r²SCAN+rVV10": 0.36, "optB88-vdW": 0.39, "RPBE": 0.38}, {"member": "W(110)", "rev-vdW-DF2": 0.51, "r²SCAN+rVV10": 0.49, "optB88-vdW": 0.59, "RPBE": 0.57}, {"member": "δ-Ni₂Si(100)", "rev-vdW-DF2": 0.74, "r²SCAN+rVV10": 0.75, "optB88-vdW": 0.84, "RPBE": 0.83}], "agreement": {"margin": 0.05, "all methods but RPBE": {"on_each_member's_sign": {"agree": 14, "disagree": 0}, "on_each_pair's_order": {"agree": 64, "disagree": 1, "too_close_to_tell": 26}}, "all methods": {"on_each_member's_sign": {"agree": 14, "disagree": 0}, "on_each_pair's_order": {"agree": 63, "disagree": 5, "too_close_to_tell": 23}}, "r²SCAN+rVV10 against rev-vdW-DF2": {"on_each_member's_sign": {"agree": 14, "disagree": 0}, "on_each_pair's_order": {"agree": 72, "disagree": 0, "too_close_to_tell": 19}, "mean_difference": 0.0171, "mean_absolute_difference_as_percent_of_the_mean_size": 6.9, "mean_absolute_difference_in_changes_between_members_as_percent_of_their_mean_size": 19.8}, "optB88-vdW against rev-vdW-DF2": {"on_each_member's_sign": {"agree": 14, "disagree": 0}, "on_each_pair's_order": {"agree": 68, "disagree": 0, "too_close_to_tell": 23}, "mean_difference": 0.0686, "mean_absolute_difference_as_percent_of_the_mean_size": 11.8, "mean_absolute_difference_in_changes_between_members_as_percent_of_their_mean_size": 15.3}, "RPBE against rev-vdW-DF2": {"on_each_member's_sign": {"agree": 14, "disagree": 0}, "on_each_pair's_order": {"agree": 68, "disagree": 4, "too_close_to_tell": 19}, "mean_difference": 0.0343, "mean_absolute_difference_as_percent_of_the_mean_size": 13.5, "mean_absolute_difference_in_changes_between_members_as_percent_of_their_mean_size": 30.6}}}]}